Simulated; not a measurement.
{"formula": "SiTe", "space_group": "C2", "property": "Bader charges", "method": {"name": "r²SCAN+rVV10, with Bader's analysis of the density", "program": "our DFT code", "known_error": "In our tests on over 100 crystals, our DFT code's and VASP's mean charges of an element differed by 0.01 e in the median, and by about 0.3 e at most, in perchlorates, where our DFT code's match a calculation with all the electrons."}, "notes": ["A Bader charge is not an oxidation state: in a salt it's usually smaller, and in an alloy it also counts how the atoms share the space.", "Our own script averages the atoms' charges, and gives any maximum of the density on a bond between two like atoms of a non-metal or metalloid to those atoms.", "The values leave out spin–orbit coupling.", "The remaining notes are on the crystal's structure and ground state.", "Without spin–orbit coupling, a narrow gap in r²SCAN+rVV10 of a compound of Sb, Te, Hg or Tl can be too wide as well as too narrow."], "caution": "The crystal's structure or ground state is in some doubt; see the notes after the results.", "structure": {"cell": {"a": 8.525, "b": 4.097, "c": 7.482, "beta": 109.34}, "sites": [["Si", "4c", 0.1798, 0, 0.4995], ["Te", "4c", 0.0826, 0.9346, 0.7833]], "relaxed_in": "r²SCAN+rVV10", "starting_structure": "a calculated one from the Alexandria database"}, "values": {"mean_charges_e": {"Si": 0.51, "Te": -0.51}, "mean_basin_volumes_Å3": {"Si": 17.8, "Te": 43.9}}, "ground_state": {"method": "r²SCAN+rVV10", "program": "our DFT code", "energy_above_hull_meV_per_atom": 112, "magnetic_order": "none"}, "notes_on_the_results": {"notes": ["The remaining notes are on the crystal's structure and ground state.", "Another structure of this formula, one from Alexandria in space group Cmc2_1, lies 54 meV per atom below the crystal."]}, "run_times": {"this_property": ["Our DFT code, r²SCAN+rVV10 single point with Bader charges (4 atoms, 324 k-points): 24 s on 4 vCPUs (AMD EPYC)."]}}